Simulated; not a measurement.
{"material": "amorphous SiO₂/largely crystalline HfO₂ with an oxide layer of 50% Sm and 50% Te", "family": "dipole layers between amorphous silica and largely crystalline hafnia", "design": {"dopant": "Sm", "codopant": "Te", "share": 50}, "added_cations_1e14_per_cm2": {"Sm": 3.63, "Te": 3.63}, "method": "Learned potentials made this structure. NEP89 quenched the two films, and PET-MAD relaxed them, and then, with every mass set to 25 u, melted the middle of the stack at 5000 K, held it at 3200 K for 4.5 ps, cooled it to 1400 K in 9 ps and then to 100 K, and relaxed it. r²SCAN in our DFT code at 500 eV (PAW, Γ point, dipole correction) then relaxed it for up to 12 steps, towards 0.12 eV/Å. Atoms tagged 0 stayed where the potentials put them, and those tagged 2 moved as one body. The undoped stacks' and crystalline oxides' values were calculated beforehand in our DFT code, with the same PAW files. A threshold shift is the vacuum step of a blank, which is the same stack with a layer of HfO₂, less this stack's. The learned potential is poor for open 4f shells, so it melted Y in place of Sm, and only the DFT relaxation tells the two apart. There Sm is trivalent, with its 4f electrons held in the core, so their levels are left out of the gap.", "check_against_measurements": {"summary": "This method missed its check against measured shifts twice. At first, against the stack with no layer, only three of La, Al, Y, Mg and Sc had the right sign, where four were asked. The blank was brought in after that, and Ti, Ta, Sr and three lanthanides were tried, the last with Y standing in for them in the melt. Differences between layers were then 0.32 V off (root mean square), where 0.25 was allowed and predicting no change gives 0.44. Against the blank, ten of the 11 shifts were too negative, and two of the three measured as positive weren't reproduced. The most negative shift was about twice the largest reported for it, and for the four new elements with negative measured shifts, differences were no better than predicting none. So the check supports a large change's direction, and not its size. Most measured doses are unknown, and two values are inferred from abstracts. The other elements, and the gap, thickness and energy, are unchecked.", "properties": {"threshold shift": {"bar": "missed, with differences between layers 0.32 V off, where 0.25 was allowed and predicting no change gives 0.44, and two of three measured positive shifts not reproduced", "least_change_taken_as_resolved": "0.75 V"}}}, "limits": "There is no silicon channel, gate metal or fixed charge, and the layer was put at the interface by hand. The potentials have no explicit long-range electrostatics. PET-MAD's energies favour large dipoles more than r²SCAN's do, so it probably exaggerates differences between layers. The slab's free faces can set its gap. The melt's height is fixed by an assumed volume for each oxide, which the added thickness mostly repeats.", "caution": "Some of these results are doubtful; see the notes after them.", "zero_of_the_shifts": "The blank only adds HfO₂ to HfO₂, which should shift nothing, yet its vacuum step lies 0.26 ± 0.05 V from that of the stack with no layer, for an unknown cause. So the zero of these shifts is unsure by about that much, and those from the blank were mostly more negative than the measured ones.", "cells": 128, "threshold_shift_V": {"mean": -0.492, "standard_error": 0.078}, "added_thickness_angstrom": {"mean": 3.27, "standard_error": 0.024}, "slab_gap_r2SCAN_plus_HSE06_opening_eV": {"mean": 4.318, "standard_error": 0.062}, "energy_per_cation_from_crystalline_oxide_eV": {"mean": -0.341, "standard_error": 0.034}, "single_cells_shifts_V": [1.59, -0.7, -1.28, -0.79, -0.44, -0.39, -0.73, -2.2, -1.95, -1.57, -0.94, 0.12, -1.21, -0.57, 0.79, 0.11, -1.22, -2.33, 0.42, -0.27, -0.07, -0.07, 1.27, -0.41, 0.32, -0.2, -0.46, 0.3, -1.26, 0.4, -2.21, -1.24, -0.17, -0.78, -0.65, -1.0, -1.32, 0.22, 1.21, -1.59, -1.66, 0.06, -1.91, -0.27, -0.07, 0.32, 1.1, -0.18, 0.31, -0.9, 0.23, 0.21, -1.5, -0.51, -0.37, 0.66, 0.15, 0.55, -0.6, -1.43, -0.5, -0.73, -1.97, -1.25, -0.16, 0.04, -1.09, -0.83, -0.37, 0.12, -2.31, -0.14, -0.73, 1.06, 0.17, -1.22, -1.78, -1.72, -0.02, -0.29, -0.15, 0.68, -1.19, -1.14, -0.18, -0.87, -1.03, -0.04, -3.01, 0.46, -1.18, -0.39, -0.27, 0.99, 1.13, -0.31, -1.57, -0.04, -0.77, -1.48, -0.24, -0.95, 0.04, -0.19, -0.04, -0.07, -1.36, -0.98, 0.81, -1.71, -1.02, -0.82, -1.37, -1.19, 0.33, -1.87, 0.52, -1.02, 0.49, -0.53, 1.09, 0.44, 0.26, -0.25, -1.05, -0.07, 0.22, -1.3], "report": "Means over 128 cells, each ± its standard error. Learned potentials melted, quenched and relaxed them, and r²SCAN relaxed their middles further.\nThreshold shift from the blank: −0.49 ± 0.08 V. Single cells scatter by 0.88 V, with quartiles of −1.18, −0.39 and +0.12 V.\nThat is a dipole of −0.18 ± 0.03 D for each added cation, counted positive where the hafnia's side is positive.\nFrom the stack with no layer, the shift would be −0.23 ± 0.08 V. The check against measurements didn't settle which zero is better.\nFormal ionic charges on the same atoms, with no electronic screening, would give −6.45 ± 0.55 V from the blank.\nIn 4 of the cells, HSE06 at fixed atoms moves the shift by −0.02 ± 0.03 V. That isn't included.\nNo measured shift was compared for Sm.\nNo measured shift was compared for Te.\nSm: effective coordination number 5.6, with Sm–O bonds of 2.33 Å. Of its oxygens, 33% also bind Si and 58% Hf. Its depths have a standard deviation of 2.2 Å.\nTe: effective coordination number 3.2, with Te–O bonds of 1.91 Å. Of its oxygens, 23% also bind Si and 49% Hf. Its depths have a standard deviation of 1.7 Å.\nAgainst the stack with no layer, Si–O–Si bridges change by −0.9 ± 0.2 a cell, and oxygens on just one Si by +1.9 ± 0.4. Against the blank, whose HfO₂ itself opens about two bridges, they change by +1.2 ± 0.2 and −2.2 ± 0.4.\nThickness added to the stack with no layer: +3.27 ± 0.02 Å. The melt was held 3.16 Å taller, by an assumed 43.5 Å³ for each added cation with its oxygen, so this thickness mostly repeats an input.\nGap of the whole slab: 4.32 ± 0.06 eV, against 5.09 in the blank. It is r²SCAN's mean of 3.29 eV, plus the 1.02 eV that HSE06 adds in 4 of the cells.\nIn r²SCAN the highest filled state lies 90% on O, 5% on Te, with 32% in the two unmelted outer layers. In r²SCAN the lowest empty state lies 45% on O, 44% on Te, 7% on Hf, with 5% in the two unmelted outer layers. A state's shares are as our DFT code divides it among the atoms, and another division would give other shares.\nEnergy to take in a cation from Sm₂O₃ (space group 206, relaxed in r²SCAN in VASP) and TeO₂ (space group 61, relaxed in r²SCAN in VASP): −0.34 ± 0.03 eV. It includes what the fast quench leaves in the glass.\nThe learned potential is poor for open 4f shells, so it melted Y in place of Sm, and only the DFT relaxation tells the two apart. There Sm is trivalent, with its 4f electrons held in the core, so their levels are left out of the gap.\nr²SCAN's root mean square force on the melted atoms was 0.48 eV/Å before it relaxed them. The largest force left in a cell has a median of 0.11 eV/Å, and is at most 2.73.", "notes_on_the_results": {"known_limit": "Where our DFT code holds a lanthanide's 4f shell in the core, it uses pslibrary's PAW files with an added f projector. That projector was set by agreement with VASP, so a repeat in VASP isn't wholly independent. "}, "run_times": ["melt and quench of 2 cells with the learned potential PET-MAD, 64 runs (166 atoms): 2,149 to 7,914 s each on 4 vCPUs (AMD EPYC, Intel Xeon).", "r²SCAN relaxation in our DFT code, 128 runs (166 atoms): 129 to 959 s each on 16 vCPUs (AMD EPYC, Intel Xeon).", "HSE06 single point in our DFT code, 4 runs (166 atoms): 522 to 1,186 s each on 16 vCPUs (AMD EPYC, Intel Xeon)."]}